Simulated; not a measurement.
{"formula": "Ba8In8O19", "space_group": "Cm", "property": "point defect", "of": {"defect": "interstitial H"}, "method": {"name": "r²SCAN supercell at one k-point, searched from several starting structures in PBEsol, relaxed in VASP, given its energies by single points in our DFT code, corrected for its size, and set against HSE06's band edges", "program": "VASP 6.6.1 for the supercells' structures, with our DFT code for their energies, our DFT code for the band edges and the permittivity, and pydefect 0.10.1 for the correction", "known_error": "Hydrogen's levels were 0.07 eV from measured ones on average in eight semiconductors; formation energies were 0.5 eV off for Schottky and Frenkel pairs, nearly all in halides, and a like calculation of neutral oxygen vacancies was 0.8 eV off. All those tests but the oxygen vacancies' had VASP's energies for the supercells, and not our DFT code's. The cells weren't relaxed again in our DFT code, which would usually change the energies only slightly."}, "notes": ["Charges from +1 to −1 were calculated, in a supercell of 105 atoms whose images lie 12.3 Å apart. There, at one mean-value k-point, away from Γ, VASP relaxed twelve defect structures with PBEsol, and then, with r²SCAN, the best at each charge that the defect held. A relaxation stops, often at its first step in the second functional, once it is predicted to gain under 4 meV more in the first or 8 meV in the second, and that gain is counted. One that runs out of steps may have up to 50 meV left. The size correction (after Kumagai and Oba) uses a static permittivity of 13.6 to 19.7 by axis.", "Only its likeliest places were calculated, so a lower one may have been missed. Only the nearest neighbours are listed, so longer bonds may be left out. HSE06 often makes so wide a gap too narrow, by a few tenths of an eV or, in the widest, by over 2 eV, so levels may lie further from one edge or both than is given, and one just inside the true gap may be missed. The edges' error also passes into the formation energies of charged states, and of those with a shallow or localised carrier.", "The remaining notes are on the crystal's structure and ground state.", "The gap of an oxide of Zn, Cd, In or tetravalent Sn in r²SCAN is often half the real one."], "values": {"host_band_gap_eV": 2.51, "stable_charges": [1, -1], "transition_levels": [{"charges": "+1/-1", "above_valence_band_eV": 1.89, "below_conduction_band_eV": 0.62}], "formation_energy_with_fermi_level_at_valence_band_top_eV": {"+1": -1.11, "-1": 2.67}, "formation_energy_with_fermi_level_in_mid_gap_eV": 0.14, "growth_for_these_energies": {"favours_the_defect": "most", "chemical_potentials_from_elements_at_0_K_eV": {"H": -0.71}, "in_equilibrium_with": ["H₂ gas at 1000 K and 1 bar"]}}, "structure": {"cell": {"a": 8.632, "b": 16.593, "c": 8.498, "beta": 91.66}, "sites": [["Ba", "4b", 0, 0.1372, 0], ["Ba", "4b", -0.0008, 0.36, 0.5024], ["Ba", "4b", 0.0183, 0.3614, 0.9884], ["Ba", "4b", 0.0235, 0.1454, 0.4871], ["In", "2a", 0.2398, 0, 0.7801], ["In", "2a", 0.3007, 0, 0.2261], ["In", "2a", 0.7503, 0, 0.3308], ["In", "2a", 0.8013, 0, 0.6852], ["In", "4b", 0.2585, 0.2526, 0.2419], ["In", "4b", 0.2576, 0.2527, 0.7441], ["O", "2a", 0.0053, 0, 0.8278], ["O", "2a", 0.365, 0, 0.9926], ["O", "2a", 0.5077, 0, 0.3554], ["O", "4b", 0.0074, 0.2412, 0.7469], ["O", "4b", 0.008, 0.2595, 0.2471], ["O", "4b", 0.2162, 0.1133, 0.2605], ["O", "4b", 0.2198, 0.3883, 0.7602], ["O", "4b", 0.2604, 0.2583, 0.4926], ["O", "4b", 0.2619, 0.243, 0.9933], ["O", "4b", 0.275, 0.1144, 0.702], ["O", "4b", 0.2832, 0.39, 0.2181]], "relaxed_in": "r²SCAN", "starting_structure": "a calculated one from the Materials Project"}, "ground_state": {"method": "r²SCAN", "program": "our DFT code", "energy_above_hull_meV_per_atom": 15, "magnetic_order": "none"}, "notes_on_the_results": {"notes": ["Aligned by the mean electrostatic potential, HSE06's valence-band top lies 0.45 eV below r²SCAN's, and its conduction-band bottom 0.21 eV above r²SCAN's, whose gap is 1.85 eV with the supercell's settings. Unless it is said below, a deep level stays put while those edges move, so its depth changes by that edge's shift.", "The formation energies and levels are from single points in our DFT code with r²SCAN, at the same k-point, on the structures that VASP relaxed: the perfect cell's and the defect's at charges of +1, 0 and −1, and also as the trapped electron distorts it. The elements' energies are our DFT code's too, as the chemical potentials are. The structures, the spins, the orbitals that decide which states count and the relaxation that follows a capture are VASP's. So are r²SCAN's own gap and band edges above.", "The level (+1/−1) takes more than one electron at once (negative U), and there the charge 0 lies 0.24 eV higher with its electron self-trapped (and its self-interaction taken out).", "At a charge of +1, it has 1 O at 0.98 Å, and one O atom has moved 0.8 Å towards it. At a charge of −1, it has 1 In at 1.97 Å.", "The following capture's numbers are only for information, and aren't settled, since one of its two states is never stable. At a charge of 0 the defect can capture a hole from the valence-band top, which frees 2.14 eV. The atoms then move, by 8.1 amu^½ Å in mass-weighted distance, and give 1.03 eV to phonons, so the emission peaks at 1.10 eV. Of that relaxation, 0.24 eV is the correction for the cell's size, mostly for the ions' polarisation beyond it. The motion and its forces are only those within the cell. By the forces that set off that motion, the phonons' mean energy is 36 meV, and so the Huang–Rhys factor is 29. That makes the band 0.46 eV wide at half its height in the cold, and 0.59 eV at 300 K. The two states' parabolas cross 0.29 eV up, which is the classical barrier to capture without light. Any error in HSE06's gap passes into these energies. This capture is at the level (+1/0), 2.14 eV above the valence-band top and 0.37 eV below the conduction-band bottom. That isn't among the levels above, since the state at a charge of 0 misses being stable by 0.24 eV where it comes nearest. In that state the electron traps itself. 25% of its orbital is on one In, with 20% on another In and 26% in all on three O, up to 5.4 Å away. The first In's 3 bonds to O, of 2.06 to 2.09 Å, lengthen by 0.05 Å. Farther out, one O at 4.64 Å moves most, by 1.08 Å.", "With the Fermi level at the valence-band top, the formation energy is 1.02 eV at a charge of 0. By these runs that charge is never stable.", "H₂ is taken as no richer than at 1000 K and 1 bar, and all else is at 0 K. Steam and hydrogen's other gaseous compounds are counted only as solids at 0 K, so in a crystal that hydrogen reduces easily the true formation energy is higher. With the Fermi level less than 1.11 eV above the valence-band top its energy is below zero, so it would form until it had pushed the Fermi level back."]}, "run_times": {"this_property": ["Our DFT code, r²SCAN single point, 6 runs: from 36 s (35 atoms, 16 k-points) to 4.8 min (106 atoms, 1 k-point, spin-polarised) on 4 vCPUs, summing to 12 min.", "Our DFT code, HSE06 single point with band energies (35 atoms, 3×3×3 k-mesh, bands at 3 k-points): 5.3 min on 32 vCPUs (AMD EPYC).", "Our DFT code, r²SCAN single point with band energies (35 atoms, 32 k-points, bands at 4 k-points): 23 s on 16 vCPUs (AMD EPYC).", "Our DFT code, r²SCAN DFPT Γ-point phonons, permittivity and Born charges with their ground state (35 atoms, 32 k-points, further k-points of its own for the field's response): 4.5 min on 16 vCPUs (AMD EPYC).", "pydefect, finite-size charge corrections, 22 runs: 2 to 7 s each on 4 vCPUs (AMD EPYC), summing to 78 s.", "Our DFT code, r²SCAN single point with band energies (35 atoms, 32 k-points, bands at 13 k-points): 2.7 min on 4 vCPUs (Intel Xeon).", "Its runs, timed or not, include those on the perfect crystal, and any on an element, but not those behind its hull of competing phases."]}}